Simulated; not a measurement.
{"formula": "Mg2NiWO6", "space_group": "R3", "property": "magnetic ordering temperature, exchange couplings and magnons", "method": {"name": "r²SCAN+U (U = 2.4 eV on Ni and 3 eV on W) fit to collinear orders' energies, with a classical Monte Carlo", "program": "The DFT code and UppASD 6.0.2", "known_error": "On oxides and fluorides with a U it was mostly too low, and came within a quarter of the measured ordering temperature for 7 of 9 in our first test but only 1 of 11 in a second, where it gave 0.1 to 2 times the measured one, and it was far too high for a ferromagnetic iodide."}, "notes": ["The couplings are from the energies of collinear orders, with the relaxed crystal held. 18 runs were made, in cells of up to 40 atoms. The k-meshes have 24 to 60 points.", "The magnons are from linear spin-wave theory without anisotropy.", "The Curie–Weiss temperature is much rougher than an ordering temperature, and can have the wrong sign where couplings compete.", "A coupling's neighbours are the number of such pairs that an atom of its first site has, on average.", "With the same couplings, quantum spins S would have mean-field and Curie–Weiss temperatures (S + 1)/S times as large as these classical ones.", "With a U the couplings and magnons may still be too strong. Classical spins order too low, which can hide that in the temperature.", "The values leave out spin–orbit coupling.", "The remaining notes are on the crystal's structure and ground state.", "In our tests on oxides of divalent Mn or Ni, the gap in r²SCAN with a U was mostly too narrow, by up to 1.8 eV.", "With spin–orbit coupling a gap in r²SCAN+U is usually too narrow, so it needn't be nearer the real one than the gap without.", "r²SCAN+U can choose the wrong magnetic order, or give one to a crystal that really has none."], "structure": {"cell": {"a": 5.115, "c": 13.802}, "sites": [["Mg", "3a", 0, 0, 0], ["Mg", "3a", 0, 0, 0.5016], ["Ni", "3a", 0, 0, 0.2099], ["W", "3a", 0, 0, 0.7054], ["O", "9b", 0.0322, 0.3341, 0.7731], ["O", "9b", 0.0453, 0.6769, 0.2793]], "relaxed_in": "r²SCAN+U (U = 2.4 eV on Ni and 3 eV on W)", "starting_structure": "a calculated one from the Alexandria database"}, "values": {"neel_temperature_K": 13, "mean_field_temperature_K": 15, "curie_weiss_temperature_K": -14, "model_keeps_the_order": true, "magnon_bandwidth_meV": 3.9, "fastest_magnon_speed_km_per_s": 2.7, "slowest_magnon_speed_km_per_s": 1.8, "mean_spins_with_what_they_induce_μB": {"Ni": 2.0}, "chief_couplings": [{"pair": "Ni–Ni", "distance_Å": 5.12, "neighbours": 6, "spins": "parallel", "J_meV": 0.01}, {"pair": "Ni–Ni", "distance_Å": 5.47, "neighbours": 6, "spins": "opposed", "J_meV": -0.36}, {"pair": "Ni–Ni", "distance_Å": 7.49, "neighbours": 6, "spins": "opposed", "J_meV": -0.27}]}, "ground_state": {"method": "r²SCAN+U", "program": "dft", "energy_above_hull_meV_per_atom": 51, "magnetic_order": "antiferromagnetic"}, "notes_on_the_results": {"notes": ["They are fitted to E = −Σ J e·e over pairs of unit vectors, so a positive J favours parallel spins. There are 6 couplings, out to 9.1 Å, which take in those of longer bonds. Of the couplings, 3 are too small to tell from none, and taken as none. The fit misses the energies by 0.02 meV per spin, where those energies span 3.8 meV per spin.", "All of one atom's couplings add up to: Ni +3.85 meV. In such a sum each counts as positive where it favours this order. In the model, parallel spins lie 3.8 meV per spin above this order, with the structure held.", "In the model this order is stable against every small turn, so no spiral, canting or other order lies lower."]}, "run_times": {"this_property": ["r²SCAN+U single point, 2 runs (20 atoms, 49 k-points, spin-polarised): 21 to 23 s each on 4 vCPUs (AMD EPYC).", "r²SCAN+U single point, 16 runs (spin-polarised): from 14 s (20 atoms, 54 k-points) to 43 s (40 atoms, 30 k-points) on 16 vCPUs (AMD EPYC), summing to 7.1 min.", "UppASD, classical Heisenberg Monte Carlo temperature scan with the model's ground state and spin waves (2 spins and 18 couplings per cell, supercells of some thousands of spins): 18 s on 16 vCPUs (AMD EPYC).", "Together these used 2.0 vCPU-hours."]}}